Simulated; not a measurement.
{"formula": "Ru2HfGa", "space_group": "P4/mmm", "property": "electric field gradients and quadrupole couplings", "method": {"name": "r²SCAN", "program": "dft", "known_error": "In our tests on 74 crystals, 83 quadrupole couplings of various elements lay typically 10% from the measured ones, and within 25% four times in five, though small ones can be far off."}, "notes": ["The gradients are for atoms at rest. Vzz is the tensor's principal value of largest size. A coupling is the size of eQVzz/h, for the isotope's tabulated quadrupole moment Q (Stone, IAEA, INDC(NDS)-0833, 2021).", "Spin–orbit coupling is left out, which can move the gradients at and beside Hf. In our tests it moved some heavy elements' by next to nothing, and Bi's in Bi₂Se₃ by over half."], "caution": "Some of these results are doubtful; see the notes after them.", "structure": {"cell": {"a": 4.341, "c": 3.203}, "sites": [["Ru", "2e", 0, 0.5, 0.5], ["Hf", "1a", 0, 0, 0], ["Ga", "1c", 0.5, 0.5, 0]], "relaxed_in": "r²SCAN", "starting_structure": "a calculated one from the Open Quantum Materials Database"}, "values": {"sites": {"Ru": {"Vzz_1e21_V_per_m2": -5.73, "asymmetry": 0.52, "isotope": "101Ru", "quadrupole_coupling_size_MHz": 63.7, "highest_NQR_line_MHz": 18.2}, "Hf": {"Vzz_1e21_V_per_m2": -2.26, "asymmetry": 0.0, "isotope": "177Hf", "quadrupole_coupling_size_MHz": 184, "highest_NQR_line_MHz": 39.5}, "Ga": {"Vzz_1e21_V_per_m2": 3.2, "asymmetry": 0.0, "Vzz_axis": "along c", "isotope": "69Ga", "quadrupole_coupling_size_MHz": 13.2, "highest_NQR_line_MHz": 6.62}}}, "ground_state": {"method": "r²SCAN", "program": "dft", "energy_above_hull_meV_per_atom": 9, "magnetic_order": "none"}, "notes_on_the_results": {"notes": ["By Löwdin's projections, Ga's p orbital along the axis of Vzz holds 0.71 electrons, and the two across it 0.83 each on average. These counts move charge from anions to cations, so they compare only between sites with like neighbours, and to about 0.03 electron. In our tests an imbalance of under 0.2 electron followed the gradient poorly.", "At Ru and Hf, a coarser mesh of k-points may change the gradient by up to a quarter, or by 0.04 × 10²¹ V/m² where it is small."]}, "run_times": {"this_property": ["r²SCAN single point with electric field gradients (4 atoms, 16,200 k-points): 19 s on 16 vCPUs (AMD EPYC).", "r²SCAN single point with electric field gradients (4 atoms, 6,656 k-points): 24 s on 4 vCPUs (AMD EPYC).", "r²SCAN single point (4 atoms, 3,388 k-points): 23 s on 4 vCPUs (AMD EPYC).", "Together these used 8.2 vCPU-minutes."]}}